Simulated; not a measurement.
{"formula": "Li2H2Te", "space_group": "Immm", "property": "refractive index and optical absorption", "method": {"name": "r²SCAN by independent particles, moved to HSE06's gap, without excitons, local fields, phonons or spin–orbit coupling", "program": "dft", "known_error": "In our tests on 54 crystals with direct gaps over 1.2 eV, it missed the refractive index measured below the gap by 3% on average, while Abbe numbers were about a quarter too high, and absorption near the edge was often only half the measured."}, "notes": ["If p, d or f levels of Te form a band edge, spin–orbit coupling mixes them, which can shrink the spread between polarisations.", "The onsets share the error of HSE06's gap. In our tests on 150 semiconductors to which it gave 1 to 4 eV, HSE06 missed the measured gap by 0.3 eV on average, and was up to about 1 eV too narrow in ionic ones.", "Coordinates of k are in the reciprocal axes of the conventional cell.", "The remaining notes are on the crystal's structure and ground state.", "The gap in r²SCAN is typically 20 to 30% too narrow, by our tests.", "With spin–orbit coupling a gap in r²SCAN is usually too narrow, so it needn't be nearer the real one than the gap without."], "caution": "Some of these results are doubtful; see the notes after them.", "values": {"refractive_index_at_long_wavelengths": 2.19, "electronic_permittivity": 4.82, "refractive_index_at_589_nm": 2.31, "refractive_index_at_589_nm_by_polarisation": {"along a": 2.35, "along b": 2.34, "along c": 2.24}, "birefringence_at_long_wavelengths": 0.085, "birefringence_at_589_nm": 0.106, "abbe_number": 14, "onset_of_direct_absorption_at_1_per_μm_eV": 4.23, "onset_above_band_gap_eV": 0.47, "onset_of_direct_absorption_at_10_per_μm_eV": 4.35, "direct_absorption_at_589_nm_per_μm": 0, "efficiency_of_an_ideal_solar_cell_0.5_μm_thick_by_direct_absorption_percent": 0.0}, "structure": {"cell": {"a": 4.641, "b": 4.827, "c": 6.797}, "sites": [["Li", "4i", 0, 0, 0.2582], ["H", "4g", 0, 0.4226, 0], ["Te", "2b", 0, 0.5, 0.5]], "relaxed_in": "r²SCAN", "starting_structure": "a calculated one from the Alexandria database"}, "ground_state": {"method": "r²SCAN", "program": "dft", "energy_above_hull_meV_per_atom": 74, "magnetic_order": "none"}, "notes_on_the_results": {"notes": ["Every transition is moved up by 0.26 eV, which makes the least direct gap 4.23 eV, as in HSE06. The band gap in HSE06 is 3.76 eV, and without phonons nothing is absorbed between the two.", "The transition across r²SCAN's least direct gap, at the zone-boundary point k = (0, 0.5, 0.5), is allowed: its Kane energy 2|p|²/m is 5.96 eV, as a mean over polarisations (18 along a, 0.00 along b and 0.00 along c). Another strong transition lies only 0.14 eV higher, and isn't counted.", "Some polarisation reaches 1 per μm at 4.23 eV, and at 4.38 eV all of them do, a spread of 0.14 eV. By axis, it is first reached at 4.23 eV along a, 4.38 eV along b and 4.38 eV along c.", "Up to 11 eV, the mean ε₂, smoothed by 0.1 eV, has a peak of 13 at 5.7 eV.", "Spin–orbit coupling, which is left out, narrows the least direct gap by 0.18 eV, and may move the onsets by as much."]}, "run_times": {"this_property": ["HSE06 single point with band energies (5 atoms, 4×4×4 k-mesh, bands at 3 k-points): 7 s on 16 vCPUs (Intel Xeon).", "r²SCAN single point with independent-particle optics (5 atoms, 192 k-points, 48-point k-mesh for the optics, 29 bands, k·p interpolation between the k-points): 19 s on 4 vCPUs (Intel Xeon).", "r²SCAN single point with independent-particle optics (5 atoms, 192 k-points, 1 k-point for the optics, 10 empty bands): 4 s on 4 vCPUs (Intel Xeon).", "Together these used 3.4 vCPU-minutes."]}}